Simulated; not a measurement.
{"series": "Capture at the levels of Ba_Hf–Y_Hf in monoclinic HfO₂", "what_changes": "the charge", "about": "These values are gathered from the members' own records, and the series may have further members that aren't given here. A pair of members is compared in the methods that have both. The methods disagree on it if two put it in opposite orders, each by more than any stated margin, and it's otherwise too close to tell if one is within that margin. Signs are counted likewise. A percentage is null where the mean size is within the margin. Agreement between methods doesn't show that they're right.", "quantities": [{"quantity": "the level above the valence band, in eV"}, {"quantity": "the mean of the two charges' relaxation energies, in eV"}, {"quantity": "the classical barrier to capturing an electron, in eV, where the level is in the gap and the curves give one under 2.5"}, {"quantity": "the classical barrier to capturing a hole, in eV, where the level is in the gap and the curves give one under 2.5"}]}